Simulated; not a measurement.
{"formula": "CrFeCoGe", "space_group": "Imm2", "property": "phonon-limited electrical resistivity", "method": {"name": "An attempt at harmonic phonons and their coupling to each spin's electrons by linear response in PBEsol, without spin–orbit coupling, and then at the Boltzmann equation with the spins held as they came out, whose result our own script scales to the converged plasma energies", "program": "dft"}, "notes": ["Magnons and disorder of the spins are left out. They add to the resistivity and mix the two spins' currents, the more so the nearer the ordering temperature is, which isn't calculated here.", "These numbers are for spins that are held in order, which can itself make directions differ. If the real crystal orders only below 300 K, or not at all, then at 300 K its current isn't polarised, and any disordered moments may scatter more than the phonons do.", "It's in PBEsol since we don't run r²SCAN's linear response on magnets.", "The remaining notes are on the crystal's structure and ground state.", "r²SCAN puts the magnetic metals Cr, Fe and Co too low in energy beside many of their compounds, so one that has been made can seem unstable, most of all where that element is among its competing phases.", "r²SCAN can give a metal moments that are too large, or that the real one lacks, and can choose the wrong order."], "caution": "Some of these results are doubtful; see the notes after them.", "values": {"resistivity_300K_microohm_cm": null}, "structure": {"cell": {"a": 3.927, "b": 3.932, "c": 6.109}, "sites": [["Cr", "2a", 0, 0, 0], ["Fe", "2b", 0, 0.5, 0.2629], ["Co", "2b", 0, 0.5, 0.7514], ["Ge", "2a", 0, 0, 0.5062]], "relaxed_in": "r²SCAN", "starting_structure": "a calculated one from the Materials Cloud three-dimensional crystals database, as copied in the data set Massive Atomic Diversity"}, "ground_state": {"method": "r²SCAN", "program": "dft", "energy_above_hull_meV_per_atom": 166, "magnetic_order": "antiferromagnetic"}, "notes_on_the_results": {"notes": ["No value is given. PBEsol loses or turns 65% of its moments, so the response would be of another state than the ground state's. Either state may be the real one.", "The run's numbers follow all the same. They may be far off.", "The DFT code relaxed the crystal again in PBEsol, starting from the ground state's magnetic order, where its volume is 5.9% smaller, its cell's proportions change by 15% and its space group becomes I-4m2. The moments within its atoms' spheres are 72% below the ground state's. Linear response gave its harmonic phonons and their coupling to each spin's electrons, on a mesh that stands for a supercell 11 Å wide.", "With the spins held as they came out, the Boltzmann equation gives a perfect crystal 104 μΩ cm from phonons at 300 K, as the inverse of its mean conductivity. It is 129 in the plane of a and b, and 75.2 along c. The mean free path, weighted by the current, is 1.42 nm. That is so short that a real crystal's resistivity would begin to saturate.", "Carriers, in PBEsol: those of each spin have a plasma energy of 1.98 eV and 0.47 states per eV per atom, with λ = 0.72 and λ_tr = 0.75. λ_tr counts each collision by how much it turns the current.", "The two spins conduct alike along every direction, so the current isn't polarised.", "By Drude's formula, the resistivity is scaled from the plasma energies on the Fermi surface's mesh to the converged ones. On half as many points along each axis of that mesh, it differs by up to 4%. For any spin that carries much of the current, the full mesh's density of states is within 3% of the converged one. The phonons' own mesh wasn't refined. At q = (0.5, 0, 0), q = (0.5, 0, 0.5), q = (0.5, 0.5, 0) and q = (0.5, 0.5, 0.5) in the reciprocal axes of the cell that it relaxes to, in another space group, where a distortion would double the magnetic cell, the phonons are merely interpolated, so an instability there could be missed.", "The remaining notes are on the crystal's structure and ground state.", "The crystal's relaxation began in space group F-43m with 4 atoms in the primitive cell, and didn't keep that symmetry.", "Against the structure on which the magnetic orders were first compared, the lowest one's relaxation strains the crystal by up to 7.4% and shifts atoms by up to 0.04 Å."], "on_the_method": {"known_error": "It leaves out magnons and disorder of the spins, and in our tests it gave 0.24 to 0.79 times the measured resistivities of seven magnets that are ordered at 300 K, and Fe's current a polarisation of 21%, against 77% measured in a film (arXiv:2412.20531). Those runs had passed the checks that this one failed."}}, "run_times": {"this_property": ["PBEsol single point, 2 runs (8 atoms, spin-polarised): 8 s (96 k-points) and 26 s (968 k-points) on 4 vCPUs (AMD EPYC).", "PBEsol relaxation, 2 runs (8 atoms, 392 k-points, spin-polarised): 16 s (11 steps) and 24 s (6 steps) on 16 vCPUs (AMD EPYC).", "PBEsol DFPT electron–phonon coupling with its ground state and Boltzmann resistivity (8 atoms, 486 k-points, 18-point q-mesh, 9,216-point fine k- and q-mesh, spin-polarised): 48 min on 60 vCPUs (Intel Xeon).", "Together these used 48 vCPU-hours."]}}